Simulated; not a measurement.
{"formula": "Hf2Pt", "space_group": "Fd-3m", "property": "Bader charges", "method": {"name": "r²SCAN, with Bader's analysis of the density", "program": "our DFT code", "known_error": "In our tests on over 100 crystals, our DFT code's and VASP's mean charges of an element differed by 0.01 e in the median, and by about 0.3 e at most, in perchlorates, where our DFT code's match a calculation with all the electrons."}, "notes": ["Sites are numbered by element in the order of the structure's list, and are given only where an element's atoms differ by 0.05 e or more.", "A Bader charge is not an oxidation state: in a salt it's usually smaller, and in an alloy it also counts how the atoms share the space.", "Our own script averages the atoms' charges, and gives any maximum of the density on a bond between two like atoms of a non-metal or metalloid to those atoms.", "The values leave out spin–orbit coupling.", "The remaining notes are on the crystal's structure and ground state.", "The ground state's band edges weren't searched for again with spin–orbit coupling, so its gap with that may be too wide. The ground state's two gaps alone don't show whether spin–orbit coupling has inverted the bands.", "In an intermetallic compound, boride, carbide or silicide of a transition metal, the gap in r²SCAN can be too wide as well as too narrow."], "caution": "The crystal's structure or ground state is in some doubt; see the notes after the results.", "values": {"mean_charges_e": {"Hf": 1.32, "Pt": -2.63}, "charges_of_unlike_sites_e": {"Hf1": 1.68, "Hf2": 1.2}, "mean_basin_volumes_Å3": {"Hf": 16.3, "Pt": 27.7}}, "structure": {"origin_choice": 2, "cell": {"a": 12.448}, "sites": [["Hf", "16c", 0, 0, 0], ["Hf", "48f", 0.4385, 0.125, 0.125], ["Pt", "32e", 0.2232, 0.2232, 0.2232]], "relaxed_in": "r²SCAN", "starting_structure": "a calculated one from the Materials Cloud three-dimensional crystals database, as copied in the data set Massive Atomic Diversity"}, "ground_state": {"method": "r²SCAN", "program": "our DFT code", "energy_above_hull_meV_per_atom": 0, "magnetic_order": "none"}, "notes_on_the_results": {"notes": ["The remaining notes are on the crystal's structure and ground state.", "Only estimates put some other structures of this formula higher, so one may still be lower. They rest partly on a stored DFT result in ABINIT's r²SCAN, shifted by a fit to the scale of our DFT code's r²SCAN, and partly on a structure that a learned potential relaxed, and DFT didn't."]}, "run_times": {"this_property": ["Our DFT code, r²SCAN single point with Bader charges (24 atoms, 6×6×6 k-mesh): 35 s on 16 vCPUs (AMD EPYC)."]}}